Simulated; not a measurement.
{"formula": "YbCo4P12", "space_group": "Im-3", "property": "Bader charges", "method": {"name": "r²SCAN, with Bader's analysis of the density", "program": "our DFT code", "known_error": "In our tests on over 100 crystals, our DFT code's and VASP's mean charges of an element differed by 0.01 e in the median, and by about 0.3 e at most, in perchlorates, where our DFT code's match a calculation with all the electrons."}, "notes": ["A Bader charge is not an oxidation state: in a salt it's usually smaller, and in an alloy it also counts how the atoms share the space.", "Our own script averages the atoms' charges, and gives any maximum of the density on a bond between two like atoms of a non-metal or metalloid to those atoms.", "Electrons between the atoms, as in an electride, count as an atom's unless the density has a maximum there.", "The values leave out spin–orbit coupling.", "The remaining notes are on the crystal's structure and ground state.", "r²SCAN binds trivalent Yb too weakly, by about 0.6 eV for each Yb atom beyond its usual error, and divalent YbCl₂ by 0.4, in our tests against measurement. It also puts Yb's filled 4f levels too high, which narrows the gap of a compound of divalent Yb or closes it. r²SCAN puts the magnetic metals Cr, Fe and Co too low in energy beside many of their compounds, so one that has been made can seem unstable, most of all where that element is among its competing phases."], "caution": "The crystal's structure or ground state is in some doubt; see the notes after the results.", "structure": {"cell": {"a": 7.757}, "sites": [["Yb", "2a", 0, 0, 0], ["Co", "8c", 0.25, 0.25, 0.25], ["P", "24g", 0, 0.1474, 0.3526]], "relaxed_in": "r²SCAN", "starting_structure": "a calculated one from the Materials Project"}, "values": {"mean_charges_e": {"Yb": 1.49, "Co": 0.16, "P": -0.18}, "mean_basin_volumes_Å3": {"Yb": 14.1, "Co": 10.2, "P": 14.9}}, "ground_state": {"method": "r²SCAN", "program": "our DFT code", "energy_above_hull_meV_per_atom": 69, "magnetic_order": "ferromagnetic", "kind_of_order_is_decided_in_this_method": false}, "notes_on_the_results": {"notes": ["The remaining notes are on the crystal's structure and ground state.", "The magnetic order is undecided, since the lowest states are too close to rank with confidence. DFT often gives a metal weak moments that the real one lacks, so this one's may not be real."]}, "run_times": {"this_property": ["Our DFT code, r²SCAN single point with Bader charges (17 atoms, 8×8×8 k-mesh, spin-polarised): 95 s on 16 vCPUs (Intel Xeon)."]}}